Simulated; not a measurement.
{"formula": "LiSrN", "space_group": "P4_2/mmc", "property": "Seebeck coefficient against doping and temperature", "of": {"carriers": "electrons"}, "method": {"name": "Boltzmann equation at a constant relaxation time, on HSE06's bands with spin–orbit coupling, as our own script fitted them to its levels and r²SCAN's", "program": "The DFT code and BoltzTraP2 26.3.1", "known_error": "In our tests on 16 doped crystals with gaps under 1 eV in r²SCAN, it missed 66 measured coefficients by 20 μV/K in the median, and nine in ten by under 70."}, "notes": ["BoltzTraP2 interpolated the bands from 112 k-points that symmetry leaves distinct, and misses further points near the edges by about 1 meV.", "Each mass is that of one parabolic band with as many electrons and the same conductivity or Seebeck coefficient.", "The values without an axis are for grains of all orientations side by side.", "While one sign of carrier conducts, the coefficient depends on how the relaxation time changes with energy, and not on its length. The second set of values has scattering in proportion to the density of states, which in doped crystals missed measurements by more, nearly always falling short, and sometimes had the wrong sign.", "The highest power factor is sought among the dopings of 10¹⁷ to 10²¹ per cm³ that give the coefficient the carriers' own sign, and leave the Fermi level within 0.5 eV of the gap.", "Doping only moves the Fermi level in the static crystal's bands, which is crude at 10²¹ per cm³. Phonon drag and polarons are left out, and whether the crystal can be so doped or so heated isn't calculated."], "caution": "Some of these results are doubtful; see the notes after them.", "values": {"net_doping_per_cm3": [1e+18, 1e+19, 1e+20, 1e+21], "seebeck_coefficient_microvolt_per_K": {"300 K": [-327, -147, -40, null], "600 K": [-418, -226, -78, null], "900 K": [-471, -278, -112, null]}, "seebeck_coefficient_with_scattering_by_density_of_states_microvolt_per_K": {"300 K": [-278, -108, -21, null], "600 K": [-366, -179, -45, null], "900 K": [-418, -226, -69, null]}, "seebeck_coefficient_by_axis_microvolt_per_K": {"a": {"300 K": [-328, -147, -40, null], "600 K": [-418, -227, -78, null], "900 K": [-472, -278, -112, null]}, "c": {"300 K": [-327, -146, -40, null], "600 K": [-417, -226, -78, null], "900 K": [-471, -278, -112, null]}}, "conductivity_over_relaxation_time_1e18_per_ohm_m_s": {"300 K": [0.1, 1.0, 8.8, null], "600 K": [0.097, 0.96, 8.7, null], "900 K": [0.094, 0.92, 8.5, null]}, "conductivity_over_relaxation_time_by_axis_1e18_per_ohm_m_s": {"a": {"300 K": [0.088, 0.86, 7.6, null], "600 K": [0.084, 0.83, 7.5, null], "900 K": [0.081, 0.8, 7.3, null]}, "c": {"300 K": [0.13, 1.3, 11, null], "600 K": [0.12, 1.2, 11, null], "900 K": [0.12, 1.2, 11, null]}}, "undoped_seebeck_coefficient_microvolt_per_K": {"600 K": -705, "900 K": -503}, "undoped_seebeck_coefficient_with_scattering_by_density_of_states_microvolt_per_K": {"600 K": -967, "900 K": -652}, "undoped_seebeck_coefficient_by_axis_microvolt_per_K": {"a": {"600 K": -812, "900 K": -561}, "c": {"600 K": -577, "900 K": -431}}, "undoped_conductivity_over_relaxation_time_1e18_per_ohm_m_s": {"600 K": 8e-05, "900 K": 0.0061}, "undoped_conductivity_over_relaxation_time_by_axis_1e18_per_ohm_m_s": {"a": {"600 K": 6.6e-05, "900 K": 0.0051}, "c": {"600 K": 0.00011, "900 K": 0.0082}}, "undoped_carriers_of_each_sign_per_cm3": {"600 K": 710000000000000.0, "900 K": 5.7e+16}, "fermi_level_above_the_conduction_band_bottom_eV": {"300 K": [-0.03, 0.05, 0.26, null], "600 K": [-0.12, 0.01, 0.25, null], "900 K": [-0.23, -0.04, 0.24, null]}, "conductivity_mass_in_electron_masses": {"300 K": [0.28, 0.28, 0.32, null], "600 K": [0.29, 0.29, 0.32, null], "900 K": [0.3, 0.31, 0.33, null]}, "seebeck_mass_in_electron_masses": {"300 K": [0.27, 0.27, 0.29, null], "600 K": [0.28, 0.28, 0.29, null], "900 K": [0.28, 0.28, 0.3, null]}, "highest_power_factor_over_relaxation_time_1e10_W_per_m_K2_s": {"300 K": 2.2, "600 K": 6.0, "900 K": 11}, "doping_at_that_power_factor_per_cm3": {"300 K": 1e+19, "600 K": 4e+19, "900 K": 7e+19}, "seebeck_coefficient_at_that_power_factor_microvolt_per_K": {"300 K": -136, "600 K": -135, "900 K": -135}, "gap_of_these_bands_eV": 1.14}, "structure": {"cell": {"a": 3.911, "c": 7.059}, "sites": [["Li", "2a", 0, 0, 0], ["Sr", "2f", 0.5, 0.5, 0.25], ["N", "2c", 0, 0.5, 0]], "relaxed_in": "r²SCAN", "starting_structure": "a calculated one from the Materials Project"}, "ground_state": {"method": "r²SCAN", "program": "dft", "energy_above_hull_meV_per_atom": 0, "magnetic_order": "none"}, "notes_on_the_results": {"notes": ["The bands are r²SCAN's, corrected by a fit to HSE06's own levels at 63 k-points. Near the edges the fit misses a point that is left out of it by about 3 meV, on average.", "The bands have a gap of 1.14 eV, against a gap of 0.62 eV in r²SCAN with spin–orbit coupling.", "Within 0.3 eV of their bottom, the conduction bands have minima at Γ (one valley).", "The undoped values hang on the gap, and the coefficient above all on the assumption that electrons and holes have the same relaxation time. At 600 and 900 K they hold only for a perfect crystal, since a real one's defects can outnumber so few carriers. At 600 K the coefficient can be tens of μV/K off, since the sums count no state over 18 kT from the Fermi level. At 300 K the gap is too wide for the sums to give them.", "A null Seebeck coefficient at one doping is where the Fermi level would lie over 0.5 eV beyond the gap, which wasn't calculated.", "The remaining notes are on the crystal's structure and ground state.", "At its size, the gap in r²SCAN is typically 20 to 40% too narrow, by our tests, and can be under half the real one."]}, "run_times": {"this_property": ["r²SCAN+SOC single point with band energies, 2 runs (6 atoms, 192 k-points): 8 s (bands at 50 k-points) and 9 s (bands at 74 k-points) on 16 vCPUs (AMD EPYC).", "r²SCAN+SOC single point with band energies, 3 runs (6 atoms, 192 k-points): from 11 s (bands at 3 k-points) to 15 s (bands at 21 k-points) on 4 vCPUs (Intel Xeon), summing to 38 s.", "Gaussian-process model of a hybrid's correction to the bands, 3 runs: 1 to 2 s each on 4 vCPUs (AMD EPYC), summing to 4 s.", "HSE06+SOC single point with band energies, 2 runs (6 atoms, 64 k-points, light settings): 31 s (bands at 20 k-points) and 47 s (bands at 28 k-points) on 16 vCPUs.", "BoltzTraP2, band interpolation and Boltzmann transport (6 atoms, 5 bands, 112 irreducible k-points): 4 s on 4 vCPUs (AMD EPYC).", "BoltzTraP2, band interpolation and search for valleys (6 atoms, 5 bands, 112 irreducible k-points): 2 s on 4 vCPUs (AMD EPYC).", "Together these used 29 vCPU-minutes."]}}